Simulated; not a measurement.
{"formula": "Sr2Pd3O8", "space_group": "C2/m", "property": "relaxed structure and formation energy", "method": {"name": "r²SCAN", "program": "dft", "known_error": "On oxides and halides in our tests, it missed measured formation enthalpies by 0.07 eV per atom and volumes by 1% on average. Its competing phases and elements may have used any of our builds. Put on one zero, their energies agreed within 0.13 meV per atom in nine of ten, but about one magnetic run in fifty ended in another state."}, "notes": ["A learned potential took the relaxation's first steps, and DFT finished it. No distortion of lower symmetry was looked for, except any that an order of spins or orbitals brings, so the crystal may be unstable against one.", "The hull is built from a list of measured and predicted phases of these elements, in the same method. Most of those were relaxed by a learned potential and then loosely by DFT, which in a few left the potential's cell as it was.", "In our tests the cohesive energies of 22 transition metals missed by 0.4 eV per atom on average, and a compound carries its elements' errors in proportion.", "A label such as Pd1 counts that element's sites, in the structure's order.", "The formation energy is relative to fcc Sr (ferromagnetic in r²SCAN, unlike the real metal; the moments lower that metal by about 8 meV per Sr atom), fcc Pd (ferromagnetic in r²SCAN, unlike the real metal; the moments lower that metal by about 10 meV per Pd atom) and O₂ molecules.", "Our list of phases has no other structure of this formula, so none was compared.", "In our tests on compounds of Rh, Ir, Pd, Pt or Au with oxygen or a halogen, the gap in r²SCAN was typically 30 to 50% narrower than HSE06's, which may itself be too wide."], "structure": {"cell": {"a": 11.636, "b": 6.207, "c": 5.277, "beta": 109.78}, "sites": [["Sr", "4i", 0.2788, 0, 0.8339], ["Pd", "2a", 0, 0, 0], ["Pd", "4h", 0, 0.2527, 0.5], ["O", "4i", 0.0931, 0, 0.4021], ["O", "4i", 0.4009, 0, 0.5453], ["O", "8j", 0.1002, 0.2219, 0.8909]], "relaxed_in": "r²SCAN", "before_relaxation": {"source": "a calculated one from the Alexandria database", "space_group": "C2/m", "cell": {"a": 11.679, "b": 6.336, "c": 5.368, "beta": 109.97}, "sites": [["Sr", "4i", 0.2811, 0, 0.8374], ["Pd", "2a", 0, 0, 0], ["Pd", "4h", 0, 0.2523, 0.5], ["O", "4i", 0.0935, 0, 0.4033], ["O", "4i", 0.4, 0, 0.5437], ["O", "8j", 0.1017, 0.2203, 0.8909]]}}, "values": {"formation_energy_eV_per_atom": -1.389, "energy_above_hull_meV_per_atom": 0, "cohesive_energy_eV_per_atom": 4.36, "band_gap_eV": 1.16, "gap_is_direct": false, "least_direct_gap_eV": 1.22, "density_g_per_cm3": 5.76, "volume_Å3_per_atom": 13.79, "magnetic_order": "none", "dimensions_of_bonding": 3, "is_polar": false, "nearest_neighbours_Å": {"Pd–O": 1.98, "Sr–O": 2.39}, "neighbours": {"Sr": "6 O at 2.39 to 2.59 Å [SrO₆ trigonal prism]", "Pd1": "6 O (4 at 2.01 and 2 at 2.03 Å) [PdO₆ octahedron, angles 82 to 98°]", "Pd2": "6 O (2 at 1.98, 2 at 2.01 and 2 at 2.07 Å) [PdO₆ octahedron, angles 79 to 100°]", "O1": "3 Pd (1 at 2.03 and 2 at 2.07 Å) and 1 Sr at 2.55 Å", "O2": "2 Pd at 1.98 Å (101° apart) and 1 Sr at 2.41 Å", "O3": "2 Pd at 2.01 Å (100° apart) and 2 Sr at 2.39 and 2.59 Å"}, "shortest_distances_of_other_pairs_Å": {"Pd–Pd": 3.07, "Sr–Pd": 3.5, "Sr–Sr": 3.73}, "lowest_mixture_of_other_formulas": [{"formula": "SrPdO3", "space_group": "C222_1", "share_of_atoms": 0.577, "formation_energy_eV_per_atom": -1.618, "structure_is_from": "OQMD"}, {"formula": "SrPd3O6", "space_group": "Cmmm", "share_of_atoms": 0.385, "formation_energy_eV_per_atom": -1.091, "structure_is_from": "OQMD"}, {"formula": "O2", "space_group": "C2/m", "share_of_atoms": 0.038, "formation_energy_eV_per_atom": -0.028, "structure_is_from": "the Materials Project"}], "energy_above_that_mixture_meV_per_atom": -34}, "notes_on_the_results": {"notes": ["Through its 6 O, Sr shares edges with 2 Sr and 3 Pd, and corners with 7 Pd. Through its 6 O, Pd1 shares edges with 2 Sr and 4 Pd, and corners with 6 Sr. Through its 6 O, Pd2 shares edges with 2 Sr and 4 Pd, and corners with 4 Sr.", "The relaxed crystal is itself among the listed phases, one from Alexandria.", "No moments survive from a start with parallel spins.", "The band gap is indirect, from the zone-boundary point k = (0, 0, 0.5) to a point near k = (0, 0.38, 0.5). The least direct gap lies at a point near k = (0, 0.33, 0.5). Here k is in the reciprocal axes of the conventional cell."]}, "run_times": {"relaxation_and_ground_state": ["The learned potential PET-MAD, first guess at the structure, which DFT may not use (13 atoms): 15 s on 4 vCPUs (AMD EPYC).", "r²SCAN single point, 2 runs (13 atoms): 15 s (60 k-points, spin-polarised) and 18 s (216 k-points) on 4 vCPUs (AMD EPYC).", "r²SCAN relaxation (13 atoms, 60 k-points, 6 steps): 8 s on 16 vCPUs (AMD EPYC).", "r²SCAN single point with band energies (13 atoms, 60 k-points, bands at 111 k-points): 10 s on 16 vCPUs (AMD EPYC).", "r²SCAN single point with band energies (13 atoms, 60 k-points, bands at 29 k-points): 10 s on 4 vCPUs (AMD EPYC).", "Together these used 8.7 vCPU-minutes."]}}